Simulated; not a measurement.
{"formula": "Ca8Sb5Br", "space_group": "I-4", "property": "relaxed structure and formation energy", "method": {"name": "r²SCAN+rVV10", "program": "dft"}, "notes": ["A learned potential took the relaxation's first steps, and DFT finished it. No distortion of lower symmetry was looked for, except any that an order of spins or orbitals brings, so the crystal may be unstable against one.", "The values with spin–orbit coupling rest on a further run, with no atom moved. All the others leave it out.", "The hull is built from a list of measured and predicted phases of these elements, in the same method. Most of those were relaxed by a learned potential and then loosely by DFT, which in a few left the potential's cell as it was.", "A label such as Ca1 counts that element's sites, in the structure's order.", "The formation energy is relative to fcc Ca, rhombohedral Sb and solid Br₂.", "Our list of phases has no other structure of this formula, so none was compared.", "The gap in r²SCAN+rVV10 is typically 20 to 30% too narrow, by our tests.", "With spin–orbit coupling a gap in r²SCAN+rVV10 is usually too narrow, so it needn't be nearer the real one than the gap without."], "values": {"formation_energy_eV_per_atom": -1.358, "energy_above_hull_meV_per_atom": 6, "cohesive_energy_eV_per_atom": 3.73, "band_gap_eV": 1.44, "gap_is_direct": true, "least_direct_gap_eV": 1.44, "density_g_per_cm3": 4.01, "volume_Å3_per_atom": 29.88, "magnetic_order": "none", "formation_energy_with_spin_orbit_eV_per_atom": -1.357, "band_gap_with_spin_orbit_eV": 1.29, "least_direct_gap_with_spin_orbit_eV": 1.29, "dimensions_of_bonding": 3, "is_polar": false, "nearest_neighbours_Å": {"Ca–Sb": 3.1, "Ca–Br": 3.19}, "neighbours": {"Ca1": "5 Sb at 3.15 to 3.40 Å, 1 Br at 3.19 Å and 3 Ca (1 at 3.49, 1 at 3.53 and 1 at 3.74 Å)", "Ca2": "5 Sb at 3.10 to 3.40 Å, 3 Ca (1 at 3.53 and 2 at 3.74 Å) and 1 Br at 3.56 Å", "Sb1": "8 Ca (4 at 3.13 and 4 at 3.32 Å)", "Sb2": "8 Ca at 3.10 to 3.40 Å", "Br": "8 Ca (4 at 3.19 and 4 at 3.56 Å)"}, "lowest_mixture_of_other_formulas": [{"formula": "Ca5Sb3Br", "space_group": "P6_3/mcm", "share_of_atoms": 0.643, "formation_energy_eV_per_atom": -1.445, "structure_is_by_analogy": true}, {"formula": "Ca16Sb11", "space_group": "P-42_1m", "share_of_atoms": 0.276, "formation_energy_eV_per_atom": -1.224, "structure_is_from": "Alexandria"}, {"formula": "Ca5Sb3", "space_group": "Pnma", "share_of_atoms": 0.082, "formation_energy_eV_per_atom": -1.196, "structure_is_from": "the Materials Project"}], "energy_above_that_mixture_meV_per_atom": 6}, "structure": {"cell": {"a": 9.392, "c": 9.484}, "sites": [["Ca", "8g", 0.0717, 0.1714, 0.2979], ["Ca", "8g", 0.0779, 0.3167, 0.931], ["Sb", "2a", 0, 0, 0], ["Sb", "8g", 0.1313, 0.2497, 0.6158], ["Br", "2c", 0, 0.5, 0.25]], "relaxed_in": "r²SCAN+rVV10", "before_relaxation": {"source": "a guess, made by putting other elements into another crystal's structure, and relaxing or resizing it with learned potentials", "space_group": "I-4", "cell": {"a": 9.444, "c": 9.525}, "sites": [["Ca", "8g", 0.07, 0.1714, 0.297], ["Ca", "8g", 0.0788, 0.3162, 0.9293], ["Sb", "2a", 0, 0, 0], ["Sb", "8g", 0.1323, 0.2505, 0.6146], ["Br", "2c", 0, 0.5, 0.25]]}}, "notes_on_the_results": {"notes": ["The relaxed crystal is itself among the listed phases, one built by analogy with a form of Ca₈As₅Br.", "No moments survive from a start with parallel spins.", "The band gap is direct, at Γ."], "on_the_method": {"known_error": "On compounds with a large volume per atom in our tests, it missed measured formation enthalpies by 0.06 eV per atom and volumes by 1.7% on average. Its competing phases and elements may have used any of our builds. Put on one zero, their energies agreed within 0.13 meV per atom in nine of ten, but about one magnetic run in fifty ended in another state."}}, "run_times": {"relaxation_and_ground_state": ["The learned potential PET-MAD, first guess at the structure, which DFT may not use (14 atoms): 14 s on 4 vCPUs (AMD EPYC).", "r²SCAN+rVV10 single point, 3 runs (14 atoms): from 17 s (3×3×3 k-mesh) to 28 s (3×3×3 k-mesh, spin-polarised) on 4 vCPUs (Intel Xeon), summing to 67 s.", "r²SCAN+rVV10 relaxation (14 atoms, 3×3×3 k-mesh, 4 steps): 10 s on 16 vCPUs (Intel Xeon).", "r²SCAN+rVV10 single point with band energies (14 atoms, 3×3×3 k-mesh, bands at 44 k-points): 15 s on 16 vCPUs (Intel Xeon).", "r²SCAN+rVV10 single point with band energies (14 atoms, 3×3×3 k-mesh, bands at 3 k-points): 12 s on 4 vCPUs (Intel Xeon).", "r²SCAN+rVV10+SOC single point with band energies, 2 runs (14 atoms, 3×3×3 k-mesh): 17 s (with a search for the band edges over many further k-points) and 22 s (bands at 8 k-points) on 16 vCPUs (Intel Xeon).", "Together these used 23 vCPU-minutes."]}}